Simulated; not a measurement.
{"formula": "BaGeTeO6", "space_group": "P-6c2", "property": "point defect", "of": {"defect": "O vacancy"}, "method": {"name": "DD-RSH-CAM supercell at one k-point, with the atoms held where r²SCAN left them after a search in PBEsol, and corrected for its size", "program": "VASP 6.6.1, with our DFT code for the band gap and the permittivities, and pydefect 0.10.1 for the correction", "known_error": "Seven anion vacancies' levels were 0.2 eV from measured ones on average."}, "notes": ["Charges from +2 to 0 were calculated, in a supercell of 72 atoms whose images lie 10.2 Å apart. There, at one mean-value k-point, away from Γ, VASP relaxed six defect structures with PBEsol, and then, with r²SCAN, the best at each charge that the defect held. A relaxation stops, often at its first step in the second functional, once it is predicted to gain under 4 meV more in the first or 8 meV in the second, and that gain is counted. One that runs out of steps may have up to 50 meV left. The size correction (after Kumagai and Oba) uses a static permittivity of 7.7 to 9.7 by axis.", "VASP then ran DD-RSH-CAM on three of the defect's structures and on the perfect cell, with the atoms held. Those are the states that were stable in r²SCAN or might become so, and the hybrid hasn't tested any other charge. The valence-band top is the perfect cell's highest level, moved by r²SCAN's step from its k-point to the true top, and the gap of 7.0 eV is DD-RSH-CAM's by our DFT code. These values leave out spin–orbit coupling, which hardly changes the ground state's gap. DD-RSH-CAM's share of exact exchange falls from 100% at short range to 31% at long range, which is the inverse of the crystal's electronic permittivity, and is half way between at 0.3 Å.", "The remaining notes are on the crystal's structure and ground state.", "The gap in r²SCAN is typically 20 to 30% too narrow, by our tests."], "caution": "Some of these results are doubtful; see the notes after them.", "values": {"host_band_gap_eV": 6.97, "stable_charges": [2, 1, 0], "further_charges_may_be_stable": true, "transition_levels": [{"charges": "+2/+1", "above_valence_band_eV": 3.71, "below_conduction_band_eV": 3.26}, {"charges": "+1/0", "above_valence_band_eV": 3.83, "below_conduction_band_eV": 3.14}]}, "structure": {"cell": {"a": 5.109, "c": 11.669}, "sites": [["Ba", "2b", 0, 0, 0.25], ["Ge", "2c", "1/3", "2/3", 0], ["Te", "2e", "2/3", "1/3", 0], ["O", "12l", 0.0039, 0.3885, 0.093]], "relaxed_in": "r²SCAN", "starting_structure": "a calculated one from the Open Quantum Materials Database"}, "ground_state": {"method": "r²SCAN", "program": "our DFT code", "energy_above_hull_meV_per_atom": 0, "magnetic_order": "none"}, "notes_on_the_results": {"notes": ["As the Fermi level rises through the gap, the defect's charge goes from +2 to +1, then 0. (+2/+1) lies 3.71 eV above the valence-band top and 3.26 eV below the conduction-band bottom. (+1/0) lies 3.83 eV above the valence-band top and 3.14 eV below the conduction-band bottom. No negative state was found to be stable in the gap.", "Counting from the valence-band top, the study from r²SCAN's energies, in HSE06's gap of 4.9 eV, has (+2/+1) at 2.16 eV; (+1/0) at 2.33 eV. That puts (+2/+1) 2.79 eV and (+1/0) 2.62 eV below HSE06's conduction-band bottom.", "At a charge of +2, its nearest Ge (at first 1.91 Å away) moves about 0.3 Å outwards, and its nearest Te (at first 1.93 Å away) moves about 0.3 Å outwards. At a charge of +1, with one unpaired electron and 83% of the atoms' spin on one Te and three O, its nearest Ge (at first 1.91 Å away) moves about 0.35 Å outwards, and its nearest Te (at first 1.93 Å away) moves by under 0.05 Å on average. At a charge of 0, its nearest Ge (at first 1.91 Å away) moves about 0.4 Å outwards, and its nearest Te (at first 1.93 Å away) moves about 0.25 Å inwards.", "At a charge of 0, DD-RSH-CAM leaves a force of 1.4 eV/Å, net of any in the perfect cell, on an atom, so that state might gain up to some tenths of an eV by relaxing.", "No run was made at a negative charge, since the search stops where PBEsol shows no level of the defect's own for more electrons, so such a state isn't ruled out.", "The charge +1 is stable by only 0.06 eV, which is within this method's error, so it may not be stable at all. In our tests on nine oxides of Zn, Cd or main-group metals, DD-RSH-CAM's gap was always wider than the measured one, by 0.7 eV on average. So this gap may be too wide, and levels may lie nearer one edge or both than is given."]}, "run_times": {"this_property": ["Our DFT code, r²SCAN DFPT permittivity and Born charges with their ground state (18 atoms, 50 k-points, further k-points of its own for the field's response): 37 s on 4 vCPUs (Intel Xeon 6975P-C).", "Our DFT code, RPA@r²SCAN dielectric matrix at one q-point with its ground state (18 atoms, 4 k-points, 1,101 empty bands, 150 eV screening cutoff): 24 s on 16 vCPUs (AMD EPYC).", "Our DFT code, DD-RSH-CAM single point (18 atoms, 32 k-points): 35 s on 16 vCPUs (AMD EPYC).", "Our DFT code, DD-RSH-CAM's screened stand-in single point with band energies (18 atoms, 32 k-points, bands at 1 k-point): 54 s on 16 vCPUs (AMD EPYC).", "Our DFT code, r²SCAN single point (18 atoms, 50 k-points): 15 s on 4 vCPUs (AMD EPYC).", "Our DFT code, HSE06 single point with band energies (18 atoms, 32 k-points, bands at 1 k-point): 45 s on 16 vCPUs (AMD EPYC).", "Our DFT code, r²SCAN single point with band energies (18 atoms, 108 k-points, bands at 4 k-points): 20 s on 4 vCPUs (AMD EPYC).", "Our DFT code, r²SCAN DFPT Γ-point phonons, permittivity and Born charges with their ground state (18 atoms, 50 k-points, further k-points of its own for the field's response): 74 s on 16 vCPUs (Intel Xeon).", "pydefect, finite-size charge corrections, 8 runs: 2 s each on 4 vCPUs, summing to 16 s.", "Its runs, timed or not, include those on the perfect crystal, and the semilocal search for the defect's structures."]}}